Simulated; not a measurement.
{"what": "The passage of one Cd atom through monolayer 1T-PtS₂ with two S vacancies, one in each face and as close as they can be.", "series": ["Metals through monolayer 1T-PtS₂ with two S vacancies, one in each face and as close as they can be (the metal changes)", "Cd through openings in monolayer 1T-PtS₂ (the opening changes)", "Cd through sheets with two chalcogen vacancies, one in each face and as close as they can be (the sheet changes)"], "method": "Plane-wave PAW DFT in our DFT code, with a smooth cutoff about 570 eV, Gaussian smearing of 0.01 eV, a dipole correction and a search for lower electronic states at each minimum and top. Structures, and every value that names no other method, are from r²SCAN+rVV10 on Γ alone, at its own lattice constant. The values of HSE06+rVV10, rev-vdW-DF2, RPBE are single points at those structures, and not their own minima or saddles. HSE06's rVV10 has our DFT code's own fitted damping. RPBE has no dispersion. Each value under energies includes the change that r²SCAN+rVV10 gave on a Γ-centred 3×3 k-mesh. The periodic cell is neutral, with one guest, and the sheet free-standing, with no substrate, metal film or field. Energies are static, with no zero-point or thermal terms, and with collinear spin and no spin–orbit coupling.", "search": "The learned potential PET-MAD-S 1.6 proposed the structures: it dropped the atom on up to ten spots of each face (or of one, where they're alike) and put it at 16 random places in the sheet, all within 3.3 Å of the defect's middle, and relaxed 15 ways through, of which 3 had their minima relaxed in DFT. The minima and tops given here were then relaxed in r²SCAN+rVV10, with every atom free and the cell fixed, the tops by a climbing elastic band. The atom was also dropped into the widest channel in r²SCAN+rVV10 itself. The path is the lowest over all those hops, which may be joined through copies by symmetry. Hops that looked far lower than the highest weren't climbed. No path was tried on which the atom stays behind in place of one of the sheet's, so a lower route may exist.", "lab_check": "The barriers are unchecked, as we found no measured one for a metal's passage through a known opening. Against related measurements, mostly on supported sheets or bulk crystals, r²SCAN+rVV10 missed two of our marks. Taking a top under the free atom's energy plus 0.3 eV as passable, it gave 4 of 5 reported outcomes (3 of them inferred with DFT's help), but not the only one that was blocked, Au at bilayer silica. For K on graphene it gave a binding 46% (0.46 eV) stronger, and a height just over 7% lower, than those on graphite, against marks of 25% and 7%. It met our marks on 6 bond lengths in graphene's holes (1.2% off on average; 4 are EXAFS fits of N-doped carbon powders) and on adatoms' sites and magnetism (5 of 6 right, but not Co's site).", "known_errors": "The search can miss a lower path or minimum. A second one, with other random starts and twice the effort, moved 5 of 58 random cases' barriers by over 0.1 eV: one down by 0.4 eV (53%), and four up by 8 to 14%. Another learned potential led DFT to a barrier over 0.1 eV lower in 2 of 27 (by 4 to 5%), and to such a deeper minimum in 1 of 28 (by 7% of its binding). Cells about twice as large moved 10 barriers by 0.05 eV on average (1.5% of their mean, but 45% of the smallest), and their binding energies by up to 7%, though the cases that depend most on the k-mesh weren't among them. In 4 cases VASP, on the same structures, differed by up to 0.02 eV in the barrier (at most 8%) and up to 0.13 eV in the binding energy (29% of that one).", "definitions": "A minimum counts if the guest has pulled none of the sheet's atoms from its place and lies within 4.1 Å of the defect's axis, or else only where no other was found. A landing is the lowest such one that an atom dropped from that side relaxed into, which can lie within the sheet, or at which the proposed paths stopped at over 1.8 Å from the middle on that side, if the way from there has the same top. A barrier is the path's top over that landing, so it leaves out the energy to get away again afterwards. The binding energy is the free atom's and the empty sheet's, less that of the deepest minimum that counts, which needn't lie on the path. A height is over the sheet's middle plane, as that lies about the atom. The solid metal is hcp Cd.", "empty_sheet": {"cell": "Pt16S30", "unstrained_lattice_constant_A": 3.524, "faces_are_alike": true, "widest_straight_channel_radius_to_the_nuclei_A": 1.9, "cell_moment_muB": {"r²SCAN+rVV10": 0.0, "HSE06+rVV10": 0.0, "rev-vdW-DF2": 0.0, "RPBE": 0.0}, "highest_filled_and_lowest_empty_level_from_the_upper_vacuum_eV": {"r²SCAN+rVV10": [-6.14, -5.29], "HSE06+rVV10": [-6.33, -5.17]}, "about": "This is the lowest form that was found from starts near the plain cut. One whose atoms have hopped to other sites could be lower.", "largest_move_as_the_opening_relaxed_A": 0.17}, "free_atom_moment_muB": {"r²SCAN+rVV10": 0.0, "HSE06+rVV10": 0.0, "rev-vdW-DF2": 0.0, "RPBE": 0.0}, "outcome": "In r²SCAN+rVV10 the cell's moment is 2 μB at the upper landing and 0 at the top, so the barrier assumes that the spin changes freely on the way.", "energies": {"barrier_from_above_eV": {"r²SCAN+rVV10": 1.31, "HSE06+rVV10": 1.49, "rev-vdW-DF2": 1.19, "RPBE": 1.23}, "binding_energy_eV": {"r²SCAN+rVV10": 1.5, "HSE06+rVV10": 1.61, "rev-vdW-DF2": 0.89, "RPBE": 0.24}, "top_over_the_free_atom_eV": {"r²SCAN+rVV10": -0.12, "HSE06+rVV10": -0.13, "rev-vdW-DF2": 0.47, "RPBE": 1.19}, "top_over_the_deepest_minimum_eV": {"r²SCAN+rVV10": 1.38, "HSE06+rVV10": 1.48, "rev-vdW-DF2": 1.35, "RPBE": 1.43}, "deepest_minimum_over_the_solid_metal_eV": {"r²SCAN+rVV10": -0.18}, "top_over_the_solid_metal_eV": {"r²SCAN+rVV10": 1.21}, "deepest_minimum_over_an_adatom_on_the_perfect_sheet_eV": {"r²SCAN+rVV10": -1.19, "HSE06+rVV10": -1.39, "rev-vdW-DF2": -0.78, "RPBE": -0.62}, "top_over_an_adatom_on_the_perfect_sheet_eV": {"r²SCAN+rVV10": 0.19, "HSE06+rVV10": 0.09, "rev-vdW-DF2": 0.58, "RPBE": 0.81}}, "agreement": {"barrier_from_above": "The 4 functionals span 0.30 eV (23% of r²SCAN+rVV10's value), and agree on the sign.", "binding_energy": "The 4 functionals span 1.37 eV (91% of r²SCAN+rVV10's value), and agree on the sign.", "top_over_the_free_atom": "The 4 functionals span 1.32 eV (1100% of r²SCAN+rVV10's value), and differ in sign."}, "rates": {"about": "log₁₀ of the passages a second of an atom at the upper landing, by Arrhenius's law with an assumed, and not calculated, attempt frequency of 10¹³ per second. It leaves out getting away on the far side, and the atom's leaving by easier ways.", "at_100_C": {"r²SCAN+rVV10": -4.7, "HSE06+rVV10": -7.1, "rev-vdW-DF2": -3.1, "RPBE": -3.6, "spread_in_decades": 4.1}, "at_400_C": {"r²SCAN+rVV10": 3.2, "HSE06+rVV10": 1.8, "rev-vdW-DF2": 4.1, "RPBE": 3.8, "spread_in_decades": 2.2}}, "landing_from_above": {"height_A": 1.76, "nearest_neighbours_A": {"Pt": [2.66, 2.66, 2.69]}, "guest_hirshfeld_moment_muB": 0.08, "guest_bader_charge_e": 0.67, "largest_move_of_a_sheet_atom_A": 0.19, "cell_moment_muB": {"r²SCAN+rVV10": 2.0, "HSE06+rVV10": 2.0, "rev-vdW-DF2": 2.0, "RPBE": 2.0}, "highest_filled_and_lowest_empty_level_from_the_upper_vacuum_eV": {"r²SCAN+rVV10": [-5.37, -4.92], "HSE06+rVV10": [-5.72, -4.75]}}, "deepest_minimum": {"height_A": 1.73, "nearest_neighbours_A": {"Pt": [2.62, 2.78], "S": [2.62]}, "guest_hirshfeld_moment_muB": 0.0, "guest_bader_charge_e": 0.77, "sheet_bonds_opened": ["Pt–S from 2.41 to 3.60 Å"], "largest_move_of_a_sheet_atom_A": 0.76, "cell_moment_muB": {"r²SCAN+rVV10": 0.0, "HSE06+rVV10": 0.0, "rev-vdW-DF2": 0.0, "RPBE": 0.0}, "highest_filled_and_lowest_empty_level_from_the_upper_vacuum_eV": {"r²SCAN+rVV10": [-5.65, -4.88], "HSE06+rVV10": [-5.93, -4.75]}}, "top_of_the_path": {"height_A": -1.51, "nearest_neighbours_A": {"Pt": [2.59, 2.66, 2.72]}, "guest_hirshfeld_moment_muB": 0.1, "guest_bader_charge_e": 0.6, "sheet_bonds_opened": ["Pt–S from 2.35 to 3.18 Å"], "largest_move_of_a_sheet_atom_A": 1.19, "cell_moment_muB": {"r²SCAN+rVV10": 0.0, "HSE06+rVV10": 0.0, "rev-vdW-DF2": 0.0, "RPBE": 0.0}, "highest_filled_and_lowest_empty_level_from_the_upper_vacuum_eV": {"r²SCAN+rVV10": [-5.81, -5.47], "HSE06+rVV10": [-6.06, -5.34]}, "energy_of_bending_the_sheet_alone_eV": 2.29}, "path": {"about": "From above to below, in r²SCAN+rVV10, without the finer mesh. Energies count from the landing from above, and the images' include the smearing's entropy.", "steps": [{"minimum_eV": 0.0, "height_A": 1.76, "nearest_neighbours_A": {"Pt": [2.66, 2.66, 2.69]}}, {"hop": "climbed", "top_eV": 0.96, "images_height_A": [1.76, 1.66, 1.42, 1.3, 1.04], "images_eV": [0.0, 0.19, 0.96, 0.59, 0.41], "images_cell_moment_muB": [2.0, 0.0, 0.0, 0.0, 0.0]}, {"minimum_eV": 0.41, "height_A": 1.04, "nearest_neighbours_A": {"S": [2.57], "Pt": [2.64, 2.74]}}, {"hop": "climbed", "top_eV": 1.33, "images_height_A": [1.04, 0.15, -0.55, -1.06, -1.51, -1.64, -1.76], "images_eV": [0.41, 0.58, 0.8, 0.98, 1.33, 0.43, 0.0], "images_cell_moment_muB": [0.0, 0.0, 0.0, 0.0, 0.0, 2.0, 2.0]}, {"minimum_eV": 0.0, "height_A": -1.76, "nearest_neighbours_A": {"Pt": [2.66, 2.66, 2.69]}}], "crosses_this_far_from_the_axis_A": 0.8, "higher_paths_tops_eV": [1.82, 1.82]}, "structures": {"about": "Cartesian positions in Å, from r²SCAN+rVV10, of the guest and of 24 of the sheet's atoms about its way.", "cell": [[14.094, 0.0, 0.0], [-7.047, 12.206, 0.0], [0.0, 0.0, 16.0]], "empty": ["Pt -0.80 1.38 0.00", "Pt -2.62 4.54 0.00", "S -0.84 3.47 1.19", "S -2.58 2.47 -1.19", "Pt 2.62 -4.54 0.00", "Pt 0.80 -1.38 0.00", "S 2.58 -2.47 1.19", "S 0.84 -3.47 -1.19", "Pt 2.59 1.50 -0.08", "S 4.33 0.50 1.22", "S 2.55 -0.49 -1.29", "Pt 0.87 4.53 -0.05", "S 2.60 3.50 1.22", "S 0.85 2.45 -1.29", "Pt 4.35 -1.51 -0.05", "S -4.42 -2.55 1.22", "Pt -4.35 1.51 0.05", "S -2.55 0.49 1.29", "S -4.33 -0.50 -1.22", "S -4.38 3.56 1.29", "Pt -0.87 -4.53 0.05", "Pt -2.59 -1.50 0.08", "S -0.85 -2.45 1.29", "S -2.60 -3.50 -1.22"], "landing_from_above": ["Cd 0.92 0.53 1.81", "Pt -0.92 1.46 0.12", "Pt -2.63 4.56 -0.01", "S -0.87 3.58 1.25", "S -2.66 2.52 -1.25", "Pt 2.63 -4.56 -0.01", "Pt 0.80 -1.53 0.12", "S 2.67 -2.55 1.25", "S 0.85 -3.56 -1.25", "Pt 2.63 1.52 0.00", "S 4.40 0.52 1.22", "S 2.52 -0.51 -1.18", "Pt 0.87 4.55 -0.03", "S 2.65 3.56 1.22", "S 0.82 2.44 -1.19", "Pt 4.38 -1.52 -0.02", "S -4.44 -2.56 1.23", "Pt -4.39 1.52 0.02", "S -2.65 0.49 1.31", "S -4.33 -0.50 -1.23", "S -4.40 3.57 1.26", "Pt -0.88 -4.57 0.02", "Pt -2.60 -1.50 0.09", "S -0.90 -2.55 1.31", "S -2.60 -3.50 -1.23"], "deepest_minimum": ["Cd 1.44 -0.43 1.60", "Pt -0.69 1.38 0.09", "Pt -2.61 4.54 0.04", "S -0.85 3.59 1.32", "S -2.51 2.44 -1.14", "Pt 2.62 -4.53 0.10", "Pt 0.35 -1.31 -0.61", "S 2.92 -2.59 1.57", "S 0.90 -3.51 -1.23", "Pt 2.58 1.53 -0.01", "S 4.35 0.50 1.26", "S 2.49 -0.46 -1.33", "Pt 0.88 4.56 0.01", "S 2.63 3.54 1.26", "S 0.86 2.51 -1.21", "Pt 4.35 -1.52 0.00", "S -4.44 -2.53 1.17", "Pt -4.32 1.49 0.06", "S -2.51 0.42 1.26", "S -4.36 -0.49 -1.27", "S -4.37 3.54 1.30", "Pt -0.87 -4.58 -0.03", "Pt -2.64 -1.55 0.00", "S -0.82 -2.45 1.02", "S -2.64 -3.56 -1.31"], "top_of_the_path": ["Cd -0.83 -0.44 -1.62", "Pt -0.87 2.06 -0.97", "Pt -2.69 4.58 -0.06", "S -0.87 3.41 0.98", "S -3.02 2.64 -1.45", "Pt 2.62 -4.56 0.06", "Pt 0.93 -1.59 0.02", "S 2.70 -2.55 1.36", "S 0.85 -3.64 -1.23", "Pt 2.70 1.49 -0.02", "S 4.36 0.46 1.35", "S 2.64 -0.54 -1.18", "Pt 0.93 4.57 -0.08", "S 2.61 3.52 1.24", "S 1.23 2.61 -1.46", "Pt 4.41 -1.55 0.07", "S -4.43 -2.58 1.31", "Pt -4.44 1.51 0.03", "S -2.63 0.51 1.18", "S -4.40 -0.53 -1.20", "S -4.40 3.56 1.26", "Pt -0.88 -4.57 0.07", "Pt -2.65 -1.53 0.09", "S -0.84 -2.50 1.28", "S -2.63 -3.55 -1.19"]}, "run_times": ["relaxation with r²SCAN+rVV10 in our DFT code (3 atoms): 8 s on 8 vCPUs (AMD EPYC).", "starting structures, relaxed by the learned potential PET-MAD-S 1.6 (46 atoms): 41 s on 4 vCPUs (AMD EPYC).", "r²SCAN+rVV10 relaxations in our DFT code, with searches for lower electronic states, 25 runs (46 to 47 atoms): 76 to 1,005 s each on 16 vCPUs (AMD EPYC, AMD EPYC 9755, Intel Xeon).", "a search for resting places and paths, by the learned potential PET-MAD-S 1.6 (47 atoms): 604 s on 8 vCPUs (AMD EPYC).", "r²SCAN+rVV10 climbing elastic band in our DFT code, with a search for lower electronic states at its top, 9 runs (47 atoms): 650 to 3,079 s each on 16 vCPUs (AMD EPYC, Intel Xeon).", "single points in our DFT code, with searches for lower electronic states, by r²SCAN+rVV10, rev-vdW-DF2, RPBE, 5 runs (1 to 47 atoms): 96 to 1,375 s each on 16 vCPUs (AMD EPYC, Intel Xeon).", "HSE06+rVV10 single point in our DFT code, started from r²SCAN+rVV10's, with searches for lower electronic states, 4 runs (1 to 47 atoms): 15 to 48 s each on one H100.", "single points in our DFT code, with searches for lower electronic states, by r²SCAN+rVV10 (46 atoms): 473 s on 16 vCPUs (Intel Xeon).", "HSE06+rVV10 single point in our DFT code, started from r²SCAN+rVV10's, with searches for lower electronic states (46 atoms): 42 s on one H200.", "r²SCAN+rVV10 relaxation of the solid metal in our DFT code (2 atoms): 46 s on 8 vCPUs (Intel Xeon)."]}